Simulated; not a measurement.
{"formula": "Hf2Pd2InSb", "space_group": "I-42d", "property": "electronic permittivity and Born charges", "method": {"name": "HSE06 perturbation theory, with the ions held, on the structure from r²SCAN", "program": "dft", "known_error": "In our tests of HSE06 on 19 crystals without moments, the electronic permittivity was typically 2% from the measured one, and at worst 35% too low."}, "notes": ["The structure's stability wasn't tested in HSE06.", "The values leave out spin–orbit coupling.", "The remaining notes are on the crystal's structure and ground state.", "In an intermetallic compound, boride, carbide or silicide of a transition metal, the gap in r²SCAN can be too wide as well as too narrow."], "caution": "Some of these results are doubtful; see the notes after them.", "values": {"electronic_permittivity": null, "refractive_index": null, "principal_refractive_indices": null, "birefringence": null, "reflectance_below_the_gap": null, "electronic_polarisability_Å3_per_formula_unit": null, "electronic_permittivity_tensor": null, "born_charges_e": null}, "structure": {"cell": {"a": 6.318, "c": 12.691}, "sites": [["Hf", "8c", 0, 0, 0.2449], ["Pd", "8d", 0.2566, 0.25, 0.125], ["In", "4a", 0, 0, 0], ["Sb", "4b", 0, 0, 0.5]], "relaxed_in": "r²SCAN", "starting_structure": "a calculated one from the Open Quantum Materials Database"}, "ground_state": {"method": "r²SCAN", "program": "dft", "energy_above_hull_meV_per_atom": 0, "magnetic_order": "none"}, "notes_on_the_results": {"notes": ["The numbers that follow are only as calculated, and are too unsure to count as results. The response to a field didn't converge with the k-points of our usual mesh, and no finer one was run.", "Electronic permittivity ε∞, with the ions held: 16.21 in the plane of a and b and 16.23 along c, with a mean of 16.22. Well below the gap and above the vibrations, the mean gives a refractive index of 4.027, and the birefringence is 0.003, with the higher index for a field along c.", "Born charges in e, as means over directions: Hf +2.93 (principal values +2.57, +2.90 and +3.31), Pd −3.45 (principal values −3.82, −3.46 and −3.08), In +0.51, Sb +0.54.", "Where the gap without exact exchange is narrow or closed, as it is here, HSE06's electronic permittivity can be far off."]}, "run_times": {"this_property": ["HSE06 single point (12 atoms, 32 k-points): 33 s on 16 vCPUs (AMD EPYC).", "HSE06 DFPT permittivity and Born charges with their ground state (12 atoms, 32 k-points): 12 min on 32 vCPUs (Intel Xeon).", "Together these used 6.5 vCPU-hours."]}}